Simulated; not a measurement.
{"formula": "Sn3GeS4", "space_group": "Pm", "property": "lattice thermal conductivity", "of": {"temperature_K": 600}, "method": {"name": "the phonons' Boltzmann equation with three-phonon, four-phonon and isotope scattering, and wave-like tunnelling between branches, on forces from r²SCAN+rVV10", "program": "The DFT code, phono3py 4.13 and FourPhonon 1.3, with our own scripts for the force constants", "known_error": "In our test of r²SCAN+rVV10 near 300 K on 14 crystals of layers or chains, and none of molecules, it was typically a factor of 1.4 from the measured value, and mostly too high."}, "notes": ["Sn and Ge are ordered here on sites with like surroundings, over which a real sample may mix them at random. The conductivity is the ordered model's. Scattering by disorder is left out, so the disordered alloy's may be several times lower, above all where it mixes unlike masses.", "The conductivity is a mean over directions, for the perfect lattice as it is at 0 K, whether or not that survives to this temperature.", "The force constants were fitted to the forces in 178 randomly displaced supercells, with Born charges found by perturbation theory with r²SCAN.", "The strongest bonds set the cubic forces' share, which says little of a loosely held atom.", "The carriers' medians are weighted by the heat that each mode carries, and that of the free path needn't be the product of the other two. These medians follow whichever modes still carry the heat, so more scattering can raise them.", "Branches are counted from the lowest at each wavevector.", "The phonons' mesh has 1,275 wavevectors, and a listed mode's share of the heat is that of all its equivalent wavevectors together. The modes nearest Γ also stand for the longer waves that the mesh misses, so their shares, and those of the lowest frequencies, depend on the mesh. The four-phonon rates are sampled at random, so the lifetime and share of a mode that is scattered mostly that way can be far off.", "Tunnelling between branches is in the conductivity, and is left out of the shares of the heat and of the medians.", "An element's sites are numbered in the order in which the structure lists them.", "Wavevectors q are in the reciprocal axes of the conventional cell.", "The values leave out spin–orbit coupling."], "caution": "Some of these results are doubtful; see the notes after them.", "structure": {"cell": {"a": 4.446, "b": 3.87, "c": 11.003, "beta": 90.12}, "sites": [["Sn", "1a", 0, 0, 0], ["Sn", "1a", 0.2444, 0, 0.4868], ["Sn", "1b", 0.4963, 0.5, 0.7304], ["Ge", "1b", 0.7311, 0.5, 0.2333], ["S", "1a", 0.3857, 0, 0.2534], ["S", "1a", 0.8876, 0, 0.7606], ["S", "1b", 0.3904, 0.5, 0.9632], ["S", "1b", 0.8531, 0.5, 0.4478]], "relaxed_in": "r²SCAN+rVV10", "starting_structure": "a calculated one from the Open Quantum Materials Database"}, "values": {"conductivity_W_per_m_K": 1.1, "conductivity_by_axis_W_per_m_K": {"a": null, "b": 2.0, "c": null}, "isotopically_pure_conductivity_W_per_m_K": 1.2, "conductivity_in_100_nm_grains_W_per_m_K": 0.99, "frequency_below_which_heat_is_carried_in_100_nm_grains_cm-1": {"50%": 49, "90%": 114}, "percent_of_heat_by_the_lowest_three_branches_in_100_nm_grains": 51, "lattice_thermal_diffusivity_mm2_per_s": 0.66, "isochoric_heat_capacity_MJ_per_m3_K": 1.73, "heat_carriers": {"median_free_path_nm": 7.2, "median_speed_km_per_s": 1.7, "median_lifetime_ps": 4.0, "percent_of_heat_capacity_that_carries_half_the_heat": 1.7}, "frequency_below_which_heat_is_carried_cm-1": {"50%": 42, "90%": 108}, "percent_of_heat_by_frequency_cm-1": {"0 to 25": 26, "25 to 50": 32, "50 to 75": 20, "75 to 100": 11, "100 to 125": 6, "125 to 150": 0, "150 to 175": 0, "175 to 200": 1, "200 to 225": 2, "over 225": 3}, "percent_of_heat_by_branch": {"1": 20, "2": 18, "3": 19, "4": 6, "5": 7, "6": 6, "7 to 24": 23}, "modes_that_carry_the_most_heat": [{"branch": 3, "at": "q = (0, 1/17, 0)", "equivalent_wavevectors": 2, "frequency_cm-1": 22, "speed_km_per_s": 4.1, "lifetime_ps": 31, "percent_of_heat": 3.2}, {"branch": 3, "at": "q = (1/15, 1/17, 0)", "equivalent_wavevectors": 4, "frequency_cm-1": 30, "speed_km_per_s": 4.0, "lifetime_ps": 13, "percent_of_heat": 2.3}, {"branch": 3, "at": "q = (1/15, 0, 0)", "equivalent_wavevectors": 2, "frequency_cm-1": 14, "speed_km_per_s": 2.8, "lifetime_ps": 45, "percent_of_heat": 2.1}, {"branch": 3, "at": "q = (0, 1/17, 1/5)", "equivalent_wavevectors": 4, "frequency_cm-1": 29, "speed_km_per_s": 3.6, "lifetime_ps": 10, "percent_of_heat": 1.6}, {"branch": 2, "at": "q = (0, 1/17, 0)", "equivalent_wavevectors": 2, "frequency_cm-1": 14, "speed_km_per_s": 2.7, "lifetime_ps": 32, "percent_of_heat": 1.4}, {"branch": 2, "at": "q = (1/15, 0, 0)", "equivalent_wavevectors": 2, "frequency_cm-1": 13, "speed_km_per_s": 2.6, "lifetime_ps": 34, "percent_of_heat": 1.4}, {"branch": 3, "at": "q = (0, 0, 1/5)", "equivalent_wavevectors": 2, "frequency_cm-1": 19, "speed_km_per_s": 3.0, "lifetime_ps": 18, "percent_of_heat": 1.3}, {"branch": 2, "at": "q = (0, 1/17, 1/5)", "equivalent_wavevectors": 4, "frequency_cm-1": 18, "speed_km_per_s": 2.3, "lifetime_ps": 20, "percent_of_heat": 1.2}], "heat_capacity_weighted_anharmonic_linewidth_percent_of_frequency": 4.9, "cubic_forces_at_classical_thermal_displacements_percent_of_harmonic": 30, "four_phonon_percent_of_heat_carrying_phonons_scattering": 16, "tunnelling_percent_of_conductivity": 15}, "ground_state": {"method": "r²SCAN+rVV10", "program": "dft", "energy_above_hull_meV_per_atom": 15, "magnetic_order": "none"}, "notes_on_the_results": {"notes": ["The lowest value by direction isn't settled, since much of it is tunnelling between modes, which this method overestimates across weakly bound layers or chains. So only the highest counts as a value.", "The conductivity would be 19% higher without four-phonon scattering, and 3% lower in the relaxation-time approximation.", "Our own correction for the longest sound waves, which phono3py's mesh samples poorly, gives 9% of the conductivity.", "The grains' walls are taken to scatter every phonon. The conductivity in grains includes 0.18 W/(m K) of tunnelling, which was calculated again with the walls' scattering added to the modes' widths.", "Tunnelling isn't calculated again for the mean values without four-phonon scattering and with one isotope of each element, but is held at 0.18 W/(m K).", "By the fitted force constants, the lowest optical mode at Γ is 43 cm⁻¹, moving the atoms mostly along a, with 73% of its kinetic energy on Sn (34% on Sn2 and 21% on Sn1), 16% on S and 11% on Ge; and the lowest mode of the waves that double the cell, at q = (0, 0, 1/2), is 29 cm⁻¹, moving the atoms mostly along a, with 74% of its kinetic energy on Sn (40% on Sn1 and 29% on Sn3) and 19% on S. Under 40 cm⁻¹ the fit can be off by tens of cm⁻¹, and can hide a weak instability. A mode can be low because its atoms are heavy, so these shares needn't show which atom is held most loosely.", "At 600 K its phonons are strongly damped. Heat then also shifts their frequencies, which is left out, and can change the value by a third or more.", "A separate calculation of its harmonic spectrum, by frozen waves, found no imaginary mode at its own wavevectors.", "The remaining notes are on the crystal's structure and ground state.", "At its size, the gap in r²SCAN+rVV10 is typically 20 to 40% too narrow, by our tests, and can be under half the real one."]}, "run_times": {"this_property": ["Drawing of randomly displaced supercells: 1 s on 4 vCPUs (AMD EPYC).", "r²SCAN+rVV10 single point, 144 runs: from 5 s (32 atoms, 10 k-points) to 18 s (40 atoms, 2×2×2 k-mesh) on 16 vCPUs (AMD EPYC), summing to 24 min.", "r²SCAN+rVV10 single point, 38 runs (24 atoms, 12 k-points): 12 to 21 s each on 4 vCPUs (AMD EPYC), summing to 11 min.", "r²SCAN DFPT permittivity and Born charges with their ground state (8 atoms, 120 k-points, further k-points of its own for the field's response): 38 s on 16 vCPUs (AMD EPYC).", "phono3py and FourPhonon, phonon Boltzmann transport with three-phonon scattering and randomly sampled four-phonon processes, after a fit of force constants to given forces (8 atoms, 1,275 three-phonon q-points): 9.8 min on 16 vCPUs (AMD EPYC).", "Together these used 9.8 vCPU-hours."]}}